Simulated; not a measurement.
{"material": "amorphous As₃₀Ga₅Te₆₅", "family": "selector and phase-change alloys", "design": {"base": "Te", "second": "As", "second_percent": 30, "third": "Ga", "third_percent": 5, "fourth": null, "fourth_percent": 0}, "nominal_atomic_percent": {"As": 30.0, "Ga": 5.0, "Te": 65.0}, "method": "One cell of this glass, which learned potentials quenched from the melt and DFT then relaxed. One cell's values scatter about the glass's. The melts were cooled under a load, which was chosen to bring six trial glasses near their measured densities. So fast a quench leaves more disorder than a real glass has, and the composition may really crystallise or unmix. VASP then calculated the cells in r²SCAN+rVV10 at one k-point, without spin. A cell counts as relaxed if no force is over 0.15 eV/Å. A learned potential proposes how the ions follow a strain or a field, and directions in which it slides are pinned. That can leave one cell's modulus a fifth too high. The moduli are Voigt's averages, an upper bound. Neighbours are counted within 0.4 Å of the sum of their covalent radii but not across four-membered rings, and their means are over the atoms. The mean bond length averages each kind of bond's median. The formation energy is from the elements' crystals and molecules, whose runs had their own cutoff and k-meshes, with no correction. The electrons' responses are plain r²SCAN's. The spectrum is of independent electrons on a finer mesh, with the empty bands raised by HSE06's shift. Tauc's line is fitted where α is 100,000 to 400,000 per cm. The index is at 1550 nm, from that spectrum alone. The index leaves out the defects' absorption, below the Tauc gap or under 0.25 eV in r²SCAN. A nearly gapless cell's index can be a fifth from the others'.", "check_against_measurements": {"summary": "Against measurements on chalcogenide films and glasses, this method's mean error, and its root-mean-square error in a change, were: density 3% low and 4% (32 cases, and 1 with no value); Young's modulus 14% low and 20% (32 cases); index 7% high and 11% (18 cases); dielectric constant κ 4% high and 24% (8 cases, and 2 with no value); Tauc gap 22% low and 29% (27 cases). Over amorphous materials of all sorts, they were 1% high and 2% for 50 bond lengths, and 1% high and 13% for 53 coordination numbers. Between like materials the Tauc gap did no better than predicting no change. There were too few cases to judge dielectric constant κ. No formation energy or thermal conductivity was compared.", "properties": {"density": {"bar": "met", "least_change_taken_as_resolved": "10%"}, "Young's modulus": {"bar": "missed, with an error in a change of 20%, against a bar of 13% and 44% for predicting no change", "least_change_taken_as_resolved": "22%"}, "refractive index": {"bar": "missed, with an error in a change of 11%, against a bar of 3.5% and 22% for predicting no change", "least_change_taken_as_resolved": "13%"}, "mean bond length": {"bar": "missed, with an error in a change of 2.7% among films, against a bar of 2% and 22% for predicting no change", "least_change_taken_as_resolved": "4%"}, "mean coordination number": {"bar": "missed, with an error in a change of 13% (15% among films), against a bar of 10% and 69% for predicting no change", "least_change_taken_as_resolved": "17%"}}, "failed": {"Tauc gap, between like materials": "an error in a change of 29%, against a bar of 9% and 24% for predicting no change"}}, "atoms_in_the_cell": {"As": 29, "Ga": 5, "Te": 63}, "density_g_per_cm3": 5.431, "youngs_modulus_gpa": 18.04, "mean_coordination": 2.536, "mean_bond_length_angstrom": 2.684, "formation_energy_ev_per_atom": 0.069, "refractive_index": 4.396, "tauc_gap_ev": 0.72, "bulk_modulus_gpa": 16.029, "shear_modulus_gpa": 6.873, "hse06_gap_between_levels_at_gamma_ev": 0.394, "failures": ["It gave no response to a field. Its gap in r²SCAN is under 0.25 eV, which is too narrow for a finite field."], "structure_from_the_learned_potential": {"cubic_cell_side_angstrom": 14.663, "positions_angstrom": {"As": [[0.407, 10.446, 0.603], [12.738, 1.819, 13.961], [5.566, 2.734, 1.886], [0.049, 11.78, 6.964], [1.906, 2.465, 5.342], [13.503, 8.519, 7.075], [3.115, 13.9, 7.547], [13.817, 2.342, 2.697], [2.773, 11.211, 0.408], [2.065, 11.767, 8.45], [2.944, 11.119, 12.563], [9.013, 1.325, 14.537], [0.381, 5.598, 3.636], [6.266, 8.75, 9.669], [13.648, 4.693, 1.774], [3.987, 5.759, 4.65], [9.322, 7.387, 0.983], [2.595, 5.53, 2.616], [9.384, 11.522, 14.601], [13.088, 6.09, 6.617], [8.371, 11.357, 4.335], [9.822, 6.567, 13.326], [11.308, 14.521, 10.972], [0.089, 13.621, 12.578], [8.863, 13.861, 7.101], [9.078, 8.516, 12.019], [7.492, 3.644, 6.338], [5.383, 3.002, 14.077], [6.806, 7.759, 5.633]], "Ga": [[10.957, 11.167, 10.123], [12.664, 6.786, 10.28], [5.95, 0.33, 4.681], [0.45, 4.438, 12.121], [1.025, 8.097, 6.08]], "Te": [[10.768, 3.59, 4.72], [0.48, 8.246, 3.507], [1.63, 14.572, 4.519], [8.465, 1.534, 9.925], [11.378, 1.462, 2.665], [7.358, 13.102, 0.904], [5.166, 2.493, 5.897], [4.856, 0.216, 2.271], [6.764, 11.173, 6.705], [3.03, 9.861, 6.67], [8.874, 8.732, 4.315], [3.519, 8.659, 0.458], [14.117, 2.02, 11.678], [12.029, 8.29, 0.906], [8.176, 2.752, 1.929], [10.518, 3.164, 13.355], [6.811, 1.062, 13.04], [2.177, 5.747, 6.565], [1.157, 11.322, 4.644], [3.054, 1.993, 13.469], [1.034, 14.309, 0.351], [8.518, 0.023, 4.599], [1.291, 1.266, 8.514], [4.769, 12.724, 5.554], [14.152, 14.331, 6.35], [10.139, 9.864, 8.001], [6.655, 5.052, 8.422], [14.495, 10.96, 12.765], [10.316, 12.013, 2.347], [7.522, 5.505, 4.416], [2.599, 13.528, 11.632], [8.807, 4.298, 9.995], [4.197, 7.815, 8.33], [3.602, 2.431, 9.594], [14.201, 8.761, 9.543], [10.395, 1.218, 7.925], [13.164, 6.074, 12.742], [5.058, 14.662, 9.116], [11.467, 5.621, 2.89], [6.187, 11.348, 2.668], [1.171, 7.581, 13.992], [5.029, 8.253, 11.998], [1.983, 4.53, 14.23], [4.484, 5.586, 11.489], [12.128, 9.922, 3.119], [13.031, 12.795, 9.873], [11.817, 14.025, 13.576], [10.49, 5.951, 6.556], [5.836, 11.343, 9.88], [13.908, 2.829, 5.313], [2.404, 2.919, 2.749], [10.072, 7.295, 9.698], [1.98, 5.285, 10.146], [7.546, 5.268, 13.215], [6.506, 6.327, 0.892], [13.467, 4.743, 8.822], [11.318, 9.824, 12.349], [13.986, 12.639, 1.709], [5.634, 11.543, 12.644], [7.821, 9.396, 0.157], [10.74, 12.179, 6.346], [4.691, 8.234, 4.05], [9.155, 13.009, 10.775]]}}, "structure_relaxed_by_dft": {"cubic_cell_side_angstrom": 14.78, "positions_angstrom": {"As": [[0.444, 10.532, 0.421], [12.985, 2.037, 14.025], [5.59, 2.811, 1.39], [0.02, 12.169, 7.652], [1.981, 2.245, 5.062], [13.393, 8.637, 6.932], [3.343, 13.96, 7.675], [14.077, 2.481, 2.505], [2.823, 11.229, 0.085], [2.286, 11.969, 8.83], [2.935, 11.097, 12.392], [9.364, 1.432, 0.036], [0.248, 5.724, 3.649], [6.23, 8.713, 9.731], [13.717, 4.841, 1.682], [3.922, 5.736, 4.814], [9.466, 7.64, 1.213], [2.548, 5.521, 2.748], [9.755, 11.761, 0.358], [13.028, 6.219, 6.371], [8.654, 11.489, 4.687], [9.736, 6.707, 13.661], [11.169, 14.687, 11.443], [14.713, 13.754, 12.608], [8.736, 14.182, 7.093], [9.078, 8.652, 12.243], [7.434, 3.506, 6.548], [5.735, 2.907, 13.679], [7.034, 7.844, 5.891]], "Ga": [[10.865, 11.301, 10.434], [12.566, 6.997, 10.324], [6.048, 0.337, 4.292], [0.407, 4.438, 12.15], [0.885, 8.326, 5.986]], "Te": [[10.865, 3.238, 4.523], [0.718, 8.378, 3.329], [1.368, 14.455, 4.483], [8.562, 1.578, 10.119], [11.69, 1.359, 2.572], [7.575, 13.297, 0.925], [5.246, 2.519, 5.528], [4.971, 0.274, 1.864], [6.549, 11.548, 6.709], [2.901, 9.971, 6.685], [9.094, 8.836, 4.566], [3.624, 8.624, 0.391], [14.148, 2.073, 11.638], [12.076, 8.27, 1.008], [8.137, 2.949, 1.838], [10.726, 3.335, 13.584], [7.305, 0.883, 13.186], [2.031, 5.989, 6.614], [0.338, 11.525, 5.127], [3.573, 1.534, 12.888], [1.298, 14.303, 0.072], [8.612, 14.741, 4.489], [1.805, 1.177, 8.573], [4.881, 12.705, 4.827], [14.579, 14.708, 6.895], [10.003, 9.903, 8.396], [6.189, 4.88, 8.426], [14.42, 11.102, 12.785], [10.711, 11.986, 2.821], [8.114, 5.58, 4.919], [2.362, 13.465, 11.297], [8.33, 4.312, 10.135], [4.04, 7.977, 8.368], [4.262, 2.168, 10.23], [14.236, 8.744, 9.398], [10.343, 1.324, 7.922], [13.255, 6.154, 12.694], [5.447, 14.651, 9.114], [11.449, 5.51, 2.909], [6.317, 11.296, 2.575], [1.329, 7.426, 13.855], [4.801, 8.298, 11.939], [1.787, 4.727, 14.379], [4.439, 5.563, 11.562], [12.749, 9.871, 3.24], [12.775, 13.11, 10.038], [12.101, 14.302, 13.933], [10.493, 5.458, 6.893], [6.008, 11.335, 9.991], [14.218, 3.027, 5.101], [2.543, 2.894, 2.603], [9.908, 7.403, 10.003], [2.084, 4.98, 10.193], [7.265, 5.756, 13.665], [6.308, 6.698, 1.302], [12.972, 4.908, 8.632], [11.359, 9.894, 12.582], [14.567, 12.698, 1.772], [5.555, 11.545, 12.729], [8.046, 9.76, 0.399], [10.533, 12.269, 6.608], [5.021, 8.063, 4.132], [9.084, 13.095, 11.271]]}}, "run_times": ["melt and quench on a learned NEP in LAMMPS, and an anneal on PET-MAD-S 1.6, 6 runs (97 to 103 atoms): 967 to 1,120 s each on 4 vCPUs (AMD EPYC).", "r²SCAN+rVV10 relaxation in VASP, 6 runs (97 to 103 atoms): 697 to 2,685 s each on 16 vCPUs (AMD EPYC).", "a step, with no result, 4 runs: 74 to 183 s each on 16 vCPUs (AMD EPYC, Intel Xeon).", "r²SCAN+rVV10 elastic constants in VASP, 6 runs (97 to 103 atoms): 1,058 to 2,227 s each on 16 vCPUs (AMD EPYC).", "HSE06 levels in VASP, 4 runs (97 to 103 atoms): 197 to 767 s each on 16 vCPUs (AMD EPYC, Intel Xeon).", "r²SCAN optical spectrum in VASP, 4 runs (97 to 103 atoms): 695 to 945 s each on 16 vCPUs (AMD EPYC)."]}